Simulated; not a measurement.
{"formula": "Rb2PbU3O12", "space_group": "R-3m", "property": "refractive index and optical absorption", "method": {"name": "r²SCAN by independent particles, moved to HSE06's gap, without excitons, local fields, phonons or spin–orbit coupling", "program": "dft", "known_error": "In our tests on 54 crystals with direct gaps over 1.2 eV, it missed the refractive index measured below the gap by 3% on average, while Abbe numbers were about a quarter too high, and absorption near the edge was often only half the measured."}, "notes": ["The onsets share the error of HSE06's gap. In our three tests on gaps that end in an empty f level, HSE06 without spin–orbit coupling lay 0 to 1.1 eV above the measured optical gap.", "Coordinates of k are in the reciprocal axes of the conventional cell.", "The remaining notes are on the crystal's structure and ground state.", "Where empty 5f levels set the gap, that in r²SCAN can be far narrower than a hybrid functional's, and we haven't tested it against measurement.", "With spin–orbit coupling a gap in r²SCAN is usually too narrow, so it needn't be nearer the real one than the gap without."], "caution": "Some of these results are doubtful; see the notes after them.", "structure": {"cell": {"a": 7.956, "c": 18.795}, "sites": [["Rb", "6c", 0, 0, 0.3786], ["Pb", "3a", 0, 0, 0], ["U", "9d", 0.5, 0, 0.5], ["O", "18h", 0.1273, 0.8727, 0.1856], ["O", "18h", 0.1308, 0.8692, 0.9363]], "relaxed_in": "r²SCAN", "starting_structure": "a calculated one from the Alexandria database"}, "values": {"refractive_index_at_long_wavelengths": 2.03, "electronic_permittivity": 4.12, "refractive_index_at_589_nm": 2.13, "refractive_index_at_589_nm_by_polarisation": {"across c": 2.1, "along c": 2.18}, "birefringence_at_long_wavelengths": 0.067, "birefringence_at_589_nm": 0.081, "abbe_number": 13, "onset_of_direct_absorption_at_1_per_μm_eV": 3.49, "onset_above_band_gap_eV": 0.38, "onset_of_direct_absorption_at_10_per_μm_eV": 3.58, "direct_absorption_at_589_nm_per_μm": 0, "efficiency_of_an_ideal_solar_cell_0.5_μm_thick_by_direct_absorption_percent": 1.4}, "ground_state": {"method": "r²SCAN", "program": "dft", "energy_above_hull_meV_per_atom": 47, "magnetic_order": "none"}, "notes_on_the_results": {"notes": ["Every transition is moved up by 0.94 eV, which makes the least direct gap 3.11 eV, as in HSE06. That is also its band gap.", "The transition across r²SCAN's least direct gap, at the zone-boundary point k = (0, 0, 1.5), is forbidden or nearly so: its Kane energy 2|p|²/m is under 0.01 eV. The first transition at that point whose mean Kane energy is 1 eV or more lies 1.93 eV higher.", "Direct absorption that is under 1 per μm, but can still matter in a thick piece, begins at the least direct gap of 3.11 eV.", "The polarisations' onsets lie close together: their spread, from where one reaches 1 per μm to where all do, is 0.02 eV.", "Up to 10 eV, the mean ε₂, smoothed by 0.1 eV, has peaks of 4.2 at 4.2 eV, 4.2 at 7.0 eV and 4.3 at 7.7 eV.", "Sunlight (AM1.5G) offers 1.3 mA/cm² above the band gap of 3.11 eV, of which a film 500 nm thick on a mirror, with no reflection at its front, absorbs 0.5. With only the radiative loss of a perfect absorber with that gap, a film's efficiency would be 1.4%.", "With an empty 5f shell, the real absorption can begin far under HSE06's gap. UO₃'s begins about 1 eV under it (Wei et al., Chem. Sci. 16, 6744, 2025), and uranyl salts absorb from 2.5 eV (Skrodzki et al., Sci. Rep. 8, 11629, 2018), though our HSE06 gives UO₂F₂ a gap of 5.0 eV. If p, d or f levels of Pb and uranium form a band edge, spin–orbit coupling mixes them, which can brighten a weak or forbidden transition, though not one that parity forbids. r²SCAN misplaces the f levels of uranium, so the transitions from or to them are unreliable.", "Spin–orbit coupling, which is left out, narrows the least direct gap by 0.17 eV, and may move the onsets by as much."]}, "run_times": {"this_property": ["HSE06 single point with band energies (18 atoms, 3×3×3 k-mesh, bands at 4 k-points): 97 s on 16 vCPUs (Intel Xeon).", "r²SCAN single point with independent-particle optics (18 atoms, 4×4×4 k-mesh, 176 bands, k·p interpolation between the k-points): 2.2 min on 4 vCPUs (Intel Xeon).", "r²SCAN single point with independent-particle optics (18 atoms, 4×4×4 k-mesh, 1 k-point for the optics, 65 empty bands): 44 s on 4 vCPUs (Intel Xeon).", "Together these used 37 vCPU-minutes."]}}